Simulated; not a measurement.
{"material": "amorphous SiO₂/largely crystalline HfO₂ with an oxide layer of 75% In and 25% Ge", "family": "dipole layers between amorphous silica and largely crystalline hafnia", "design": {"dopant": "Ge", "codopant": "In", "share": 75}, "added_cations_1e14_per_cm2": {"Ge": 1.81, "In": 5.44}, "method": "Learned potentials made this structure. NEP89 quenched the two films, and PET-MAD relaxed them, and then, with every mass set to 25 u, melted the middle of the stack at 5000 K, held it at 3200 K for 4.5 ps, cooled it to 1400 K in 9 ps and then to 100 K, and relaxed it. r²SCAN at 500 eV (PAW, Γ point, dipole correction) then relaxed it for up to 12 steps, towards 0.12 eV/Å. Atoms tagged 0 stayed where the potentials put them, and those tagged 2 moved as one body. The undoped stacks' and crystalline oxides' values were calculated beforehand in the DFT code, with the same PAW files. A threshold shift is the vacuum step of a blank, which is the same stack with a layer of HfO₂, less this stack's.", "check_against_measurements": "This method missed its check: for six elements, differences between mean shifts were 0.32 V off, where 0.25 was allowed and predicting no change gives 0.44. That supports a large change's direction, and not its size. The other quantities are unchecked. No measured shift was compared for Ge. No measured shift was compared for In.", "limits": "There is no silicon channel, gate metal or fixed charge, and the layer was put at the interface by hand. The potentials have no explicit long-range electrostatics. PET-MAD's energies favour large dipoles more than r²SCAN's do, so it probably exaggerates differences between layers. The slab's free faces can set its gap. The melt's height is fixed by an assumed volume for each oxide, which the added thickness mostly repeats.", "note": "This is one small glass. Its step scatters from glass to glass by 0.6 to 1.2 V, depending on the layer, so only the mean of many is a prediction. A state's shares are as the DFT code divides it among the atoms, and another division would give other shares.", "zero_of_the_shifts": "The blank only adds HfO₂ to HfO₂, which should shift nothing, yet its vacuum step lies 0.26 ± 0.05 V from that of the stack with no layer, for an unknown cause. So the zero of these shifts is unsure by about that much, and those from the blank were mostly more negative than the measured ones. This layer's mean shift is negative from the blank and positive from the stack with no layer, so the calculation doesn't show which way it moves a threshold.", "threshold_shift_of_all_cells_V": {"mean": -0.143, "standard_error": 0.076, "cells": 127, "mean_from_the_stack_with_no_layer": 0.118}, "r2SCAN": {"vacuum_step_hafnia_less_silica_eV": -2.068, "slab_gap_eV": 3.095, "highest_filled_state_shares": {"O": 0.95, "Si": 0.0, "Hf": 0.04, "Ge": 0.0, "In": 0.0}, "lowest_empty_state_shares": {"O": 0.56, "Si": 0.02, "Hf": 0.06, "Ge": 0.03, "In": 0.32}, "threshold_shift_V": 0.607, "largest_force_left_eV_per_angstrom": 0.079, "dopants": {"Ge": {"effective_coordination_number": 3.98, "oxygen_bond_angstrom": 1.765, "share_of_its_oxygens_on_Si": 0.0, "share_of_its_oxygens_on_Hf": 0.88}, "In": {"effective_coordination_number": 4.73, "oxygen_bond_angstrom": 2.128, "share_of_its_oxygens_on_Si": 0.46, "share_of_its_oxygens_on_Hf": 0.67}}, "Si_O_Si_bridges": 42, "oxygens_on_one_Si": 12, "O_O_bonds": 0}, "structure_from_the_learned_potentials": {"cell_angstrom": [10.5, 10.5, 29.0], "elements": "O Si O O O O O O O O O O O Si Si Si O O Si Si O O O O Si Si O Si Si O Si O Si O O O O Si O Si Si O O O Si O O O O O Si O O O O O O O Si O Si O Si O O Si Si Si Si O O O Hf O O Hf Hf O O O O O O O O O O O O Hf O O O Hf O Hf O O O O O O Hf O Hf O O Hf Hf Hf O O Hf O O O Hf Hf O O O O Hf O Hf Hf O Hf O Hf O Hf O O Hf Hf O O O Hf O O O Hf O O Ge O O O O O In In In In O O In Ge O In O O O", "tags": "011001110001000011001101111100011001001110000010100101100001111000110011111211222221112122211112112122211122112122221122112121221122211222111212111111111111111111111", "positions_angstrom": [[9.02, 7.674, 6.125], [6.587, 3.827, 13.918], [3.711, 7.781, 10.521], [6.569, 7.898, 8.734], [5.704, 0.952, 7.776], [6.644, 9.515, 13.241], [5.796, 7.358, 12.321], [2.44, 1.66, 9.942], [7.184, 9.766, 6.187], [5.627, 4.313, 5.559], [6.888, 3.154, 7.443], [1.513, 3.91, 11.272], [9.786, 10.264, 6.084], [10.114, 6.482, 6.463], [3.222, 9.884, 6.405], [6.782, 3.162, 5.815], [10.231, 8.423, 12.66], [1.69, 4.688, 18.474], [4.653, 4.762, 6.824], [9.652, 3.538, 6.099], [5.53, 5.909, 10.322], [1.033, 7.27, 10.646], [3.261, 10.345, 7.957], [5.782, 2.707, 9.83], [4.623, 6.734, 11.377], [2.245, 7.908, 9.813], [1.913, 9.51, 9.847], [10.152, 7.348, 11.469], [9.175, 4.836, 8.721], [6.327, 1.685, 5.324], [5.993, 0.391, 6.252], [7.292, 9.729, 10.536], [2.066, 1.935, 14.132], [0.166, 2.249, 5.958], [3.303, 5.57, 6.4], [10.128, 5.826, 12.14], [5.41, 5.811, 7.79], [2.508, 6.942, 6.817], [3.277, 9.95, 17.353], [5.422, 2.492, 11.386], [7.902, 8.632, 9.497], [2.224, 7.022, 8.409], [3.272, 8.268, 6.324], [9.987, 6.098, 8.055], [8.67, 9.215, 6.615], [1.891, 0.118, 5.783], [8.88, 7.68, 10.436], [4.352, 3.371, 7.661], [1.908, 3.552, 14.445], [10.084, 5.055, 5.652], [0.534, 0.724, 6.487], [9.779, 4.307, 10.076], [1.067, 7.062, 6.105], [5.701, 9.74, 18.779], [6.291, 3.385, 12.396], [8.748, 9.251, 8.237], [8.274, 3.358, 5.243], [9.363, 3.619, 7.682], [5.638, 2.512, 8.249], [3.895, 2.948, 11.672], [7.016, 10.499, 11.943], [3.567, 5.867, 12.192], [10.423, 4.316, 11.539], [4.597, 10.316, 5.684], [0.81, 0.624, 8.116], [6.348, 6.304, 8.99], [2.364, 2.535, 11.308], [6.358, 7.951, 13.716], [2.168, 0.381, 9.006], [7.698, 5.417, 8.985], [5.728, 0.945, 11.73], [1.865, 1.621, 12.554], [0.056, 0.804, 16.77], [8.866, 4.671, 18.778], [4.077, 6.173, 19.842], [1.972, 0.794, 23.324], [2.151, 9.774, 19.459], [0.274, 9.232, 20.114], [3.721, 7.192, 23.756], [3.721, 9.999, 23.696], [7.22, 10.001, 23.704], [7.223, 1.943, 23.755], [3.721, 4.75, 23.702], [2.475, 2.704, 17.135], [6.89, 3.22, 20.012], [9.933, 4.187, 15.298], [8.961, 4.797, 21.748], [5.045, 4.561, 17.615], [8.97, 7.518, 21.94], [8.97, 0.796, 23.326], [5.47, 10.045, 21.743], [3.72, 3.422, 20.091], [3.404, 0.966, 19.632], [5.158, 5.916, 16.217], [9.206, 7.768, 18.38], [1.972, 6.044, 23.329], [6.683, 6.079, 19.61], [5.048, 7.58, 17.57], [8.96, 10.045, 21.742], [8.908, 0.515, 15.268], [7.219, 4.752, 23.71], [5.47, 4.796, 21.747], [5.472, 0.795, 23.328], [0.204, 9.285, 16.654], [5.366, 4.541, 19.504], [1.736, 7.702, 18.469], [3.721, 1.94, 23.754], [0.222, 3.381, 22.228], [1.199, 4.353, 16.427], [2.015, 6.08, 19.808], [1.969, 4.792, 21.746], [7.177, 2.572, 14.827], [3.723, 8.63, 22.225], [1.972, 2.266, 21.937], [5.471, 7.517, 21.943], [1.969, 10.041, 21.741], [8.72, 5.87, 15.215], [9.014, 2.773, 19.102], [0.219, 10.0, 23.694], [0.222, 7.192, 23.754], [3.699, 8.66, 20.169], [0.222, 2.901, 20.124], [0.222, 8.629, 22.224], [8.781, 0.893, 17.832], [7.221, 3.386, 22.231], [2.039, 2.567, 19.116], [7.223, 7.194, 23.757], [3.722, 3.381, 22.228], [5.67, 1.775, 17.809], [5.48, 7.732, 19.638], [0.223, 1.941, 23.753], [8.97, 6.046, 23.332], [5.474, 2.268, 21.942], [7.389, 8.364, 20.186], [8.767, 6.333, 19.814], [5.472, 6.045, 23.332], [8.971, 2.269, 21.94], [0.22, 4.75, 23.699], [1.105, 0.747, 18.514], [5.661, 1.131, 19.768], [7.592, 0.9, 19.941], [1.971, 7.515, 21.939], [0.164, 6.351, 20.334], [7.221, 8.635, 22.228], [9.815, 3.157, 12.41], [2.987, 5.525, 15.838], [4.897, 9.303, 17.232], [7.198, 5.813, 16.334], [0.746, 1.364, 14.913], [10.398, 2.812, 17.464], [0.091, 6.346, 16.412], [7.783, 4.879, 13.797], [8.841, 9.787, 19.527], [3.318, 4.927, 13.87], [9.262, 2.416, 14.133], [8.992, 9.532, 13.768], [5.262, 4.47, 14.617], [5.641, 10.238, 15.96], [3.97, 1.401, 16.587], [0.251, 7.753, 17.481], [5.337, 7.519, 14.866], [7.168, 1.077, 16.385], [3.488, 1.411, 14.63], [8.377, 0.657, 12.534], [7.94, 7.655, 14.25]]}, "structure_after_r2SCAN": {"cell_angstrom": [10.5, 10.5, 29.0], "elements": "O Si O O O O O O O O O O O Si Si Si O O Si Si O O O O Si Si O Si Si O Si O Si O O O O Si O Si Si O O O Si O O O O O Si O O O O O O O Si O Si O Si O O Si Si Si Si O O O Hf O O Hf Hf O O O O O O O O O O O O Hf O O O Hf O Hf O O O O O O Hf O Hf O O Hf Hf Hf O O Hf O O O Hf Hf O O O O Hf O Hf Hf O Hf O Hf O Hf O O Hf Hf O O O Hf O O O Hf O O Ge O O O O O In In In In O O In Ge O In O O O", "tags": "011001110001000011001101111100011001001110000010100101100001111000110011111211222221112122211112112122211122112122221122112121221122211222111212111111111111111111111", "positions_angstrom": [[9.02, 7.674, 6.125], [6.403, 3.779, 13.856], [3.705, 7.797, 10.498], [6.569, 7.898, 8.734], [5.704, 0.952, 7.776], [6.603, 9.469, 13.237], [5.746, 7.337, 12.3], [2.438, 1.704, 9.88], [7.184, 9.766, 6.187], [5.627, 4.313, 5.559], [6.888, 3.154, 7.443], [1.488, 3.894, 11.393], [9.786, 10.264, 6.084], [10.114, 6.482, 6.463], [3.222, 9.884, 6.405], [6.782, 3.162, 5.815], [10.15, 8.422, 12.65], [1.423, 4.55, 18.309], [4.653, 4.762, 6.824], [9.652, 3.538, 6.099], [5.525, 5.896, 10.311], [1.022, 7.288, 10.66], [3.261, 10.345, 7.957], [5.687, 2.667, 9.837], [4.589, 6.718, 11.338], [2.232, 7.915, 9.809], [1.911, 9.523, 9.858], [10.123, 7.344, 11.457], [9.175, 4.836, 8.721], [6.327, 1.685, 5.324], [5.993, 0.391, 6.252], [7.299, 9.709, 10.542], [1.799, 1.724, 14.001], [0.166, 2.249, 5.958], [3.303, 5.57, 6.4], [10.095, 5.826, 12.137], [5.41, 5.811, 7.79], [2.508, 6.942, 6.817], [2.966, 9.81, 17.208], [5.323, 2.396, 11.374], [7.902, 8.624, 9.487], [2.224, 7.022, 8.409], [3.272, 8.268, 6.324], [9.987, 6.098, 8.055], [8.67, 9.215, 6.615], [1.891, 0.118, 5.783], [8.865, 7.653, 10.413], [4.352, 3.371, 7.661], [1.698, 3.342, 14.318], [10.084, 5.055, 5.652], [0.534, 0.724, 6.487], [9.843, 4.316, 10.046], [1.067, 7.062, 6.105], [5.374, 9.597, 18.611], [6.226, 3.284, 12.338], [8.748, 9.251, 8.237], [8.274, 3.358, 5.243], [9.363, 3.619, 7.682], [5.638, 2.512, 8.249], [3.798, 2.839, 11.754], [6.959, 10.455, 11.937], [3.519, 5.846, 12.115], [10.368, 4.316, 11.549], [4.597, 10.316, 5.684], [0.81, 0.624, 8.116], [6.348, 6.304, 8.99], [2.273, 2.471, 11.288], [6.253, 7.913, 13.711], [2.168, 0.381, 9.006], [7.698, 5.417, 8.985], [5.634, 0.849, 11.705], [1.675, 1.467, 12.402], [-0.218, 0.734, 16.646], [8.591, 4.57, 18.595], [3.782, 6.028, 19.708], [1.672, 0.66, 23.151], [1.849, 9.634, 19.28], [-0.036, 9.086, 19.938], [3.421, 7.059, 23.583], [3.421, 9.866, 23.523], [6.92, 9.868, 23.531], [6.923, 1.809, 23.582], [3.421, 4.616, 23.528], [2.121, 2.516, 16.975], [6.629, 3.133, 19.859], [9.723, 4.078, 15.164], [8.661, 4.663, 21.575], [4.678, 4.457, 17.448], [8.67, 7.384, 21.767], [8.67, 0.662, 23.153], [5.17, 9.911, 21.57], [3.447, 3.267, 19.926], [3.097, 0.826, 19.473], [4.853, 5.792, 16.045], [8.917, 7.627, 18.185], [1.672, 5.91, 23.156], [6.383, 5.952, 19.431], [4.699, 7.431, 17.425], [8.66, 9.911, 21.569], [8.623, 0.443, 15.249], [6.919, 4.618, 23.537], [5.17, 4.662, 21.574], [5.172, 0.661, 23.155], [-0.078, 9.185, 16.476], [5.078, 4.407, 19.325], [1.449, 7.584, 18.304], [3.421, 1.807, 23.581], [-0.078, 3.247, 22.055], [0.982, 4.261, 16.236], [1.72, 5.962, 19.628], [1.669, 4.658, 21.573], [6.968, 2.542, 14.795], [3.423, 8.496, 22.052], [1.672, 2.132, 21.764], [5.171, 7.384, 21.77], [1.669, 9.907, 21.568], [8.472, 5.758, 15.203], [8.711, 2.673, 18.952], [-0.081, 9.866, 23.521], [-0.078, 7.059, 23.581], [3.39, 8.518, 20.006], [-0.075, 2.803, 19.964], [-0.078, 8.496, 22.051], [8.511, 0.748, 17.76], [6.921, 3.252, 22.058], [1.739, 2.442, 18.975], [6.923, 7.06, 23.584], [3.422, 3.247, 22.055], [5.372, 1.683, 17.701], [5.174, 7.593, 19.472], [-0.077, 1.807, 23.58], [8.67, 5.913, 23.158], [5.174, 2.134, 21.769], [7.092, 8.241, 20.007], [8.476, 6.215, 19.634], [5.172, 5.912, 23.159], [8.671, 2.135, 21.767], [-0.08, 4.617, 23.526], [0.792, 0.631, 18.41], [5.326, 0.962, 19.637], [7.234, 0.754, 19.837], [1.671, 7.381, 21.766], [-0.13, 6.219, 20.176], [6.921, 8.501, 22.055], [9.689, 3.151, 12.346], [2.705, 5.384, 15.59], [4.583, 9.149, 17.054], [6.884, 5.628, 16.23], [0.44, 1.171, 14.721], [10.057, 2.683, 17.316], [-0.134, 6.239, 16.271], [7.576, 4.852, 13.715], [8.533, 9.682, 19.363], [3.061, 4.7, 13.609], [9.01, 2.303, 13.983], [8.909, 9.452, 13.813], [5.011, 4.371, 14.454], [5.355, 10.149, 15.849], [3.682, 1.265, 16.474], [-0.03, 7.662, 17.312], [5.189, 7.497, 14.827], [6.879, 0.986, 16.305], [3.189, 1.157, 14.528], [8.296, 0.645, 12.554], [7.811, 7.585, 14.288]]}, "run_times": ["melt and quench of 2 cells with the learned potential PET-MAD, 64 runs (165 atoms): 2,403 to 6,592 s each on 4 vCPUs (AMD EPYC, Intel Xeon).", "r²SCAN relaxation, 128 runs (165 atoms): 144 to 1,420 s each on 16 vCPUs (AMD EPYC, Intel Xeon).", "HSE06 single point, 4 runs (165 atoms): 436 to 690 s each on 16 vCPUs (AMD EPYC, Intel Xeon)."]}